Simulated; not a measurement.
{"material": "amorphous SiO₂/largely crystalline HfO₂ with an oxide layer of 75% W and 25% Rb", "family": "dipole layers between amorphous silica and largely crystalline hafnia", "design": {"dopant": "W", "codopant": "Rb", "share": 25}, "added_cations_1e14_per_cm2": {"Rb": 1.81, "W": 5.44}, "method": "Learned potentials made this structure. NEP89 quenched the two films, and PET-MAD relaxed them, and then, with every mass set to 25 u, melted the middle of the stack at 5000 K, held it at 3200 K for 4.5 ps, cooled it to 1400 K in 9 ps and then to 100 K, and relaxed it. r²SCAN at 500 eV (PAW, Γ point, dipole correction) then relaxed it for up to 12 steps, towards 0.12 eV/Å. Atoms tagged 0 stayed where the potentials put them, and those tagged 2 moved as one body. The undoped stacks' and crystalline oxides' values were calculated beforehand in the DFT code, with the same PAW files. A threshold shift is the vacuum step of a blank, which is the same stack with a layer of HfO₂, less this stack's.", "check_against_measurements": "This method missed its check: for six elements, differences between mean shifts were 0.32 V off, where 0.25 was allowed and predicting no change gives 0.44. That supports a large change's direction, and not its size. The other quantities are unchecked. No measured shift was compared for Rb. No measured shift was compared for W.", "limits": "There is no silicon channel, gate metal or fixed charge, and the layer was put at the interface by hand. The potentials have no explicit long-range electrostatics. PET-MAD's energies favour large dipoles more than r²SCAN's do, so it probably exaggerates differences between layers. The slab's free faces can set its gap. The melt's height is fixed by an assumed volume for each oxide, which the added thickness mostly repeats.", "note": "This is one small glass. Its step scatters from glass to glass by 0.6 to 1.2 V, depending on the layer, so only the mean of many is a prediction. A state's shares are as the DFT code divides it among the atoms, and another division would give other shares.", "zero_of_the_shifts": "The blank only adds HfO₂ to HfO₂, which should shift nothing, yet its vacuum step lies 0.26 ± 0.05 V from that of the stack with no layer, for an unknown cause. So the zero of these shifts is unsure by about that much, and those from the blank were mostly more negative than the measured ones.", "threshold_shift_of_all_cells_V": {"mean": -0.943, "standard_error": 0.091, "cells": 125, "mean_from_the_stack_with_no_layer": -0.665}, "r2SCAN": {"vacuum_step_hafnia_less_silica_eV": -0.486, "slab_gap_eV": 2.439, "highest_filled_state_shares": {"Si": 0.0, "O": 0.95, "Hf": 0.05, "W": 0.0, "Rb": 0.0}, "lowest_empty_state_shares": {"Si": 0.02, "O": 0.39, "Hf": 0.0, "W": 0.59, "Rb": 0.0}, "threshold_shift_V": -0.135, "largest_force_left_eV_per_angstrom": 0.08, "dopants": {"Rb": {"effective_coordination_number": 7.53, "oxygen_bond_angstrom": 3.062, "share_of_its_oxygens_on_Si": 0.76, "share_of_its_oxygens_on_Hf": 0.12}, "W": {"effective_coordination_number": 4.73, "oxygen_bond_angstrom": 1.856, "share_of_its_oxygens_on_Si": 0.25, "share_of_its_oxygens_on_Hf": 0.57}}, "Si_O_Si_bridges": 45, "oxygens_on_one_Si": 7, "O_O_bonds": 0}, "structure_from_the_learned_potentials": {"cell_angstrom": [10.5, 10.5, 31.0], "elements": "Si O O Si Si O O O O Si O O O Si O Si O Si O O O O Si O Si Si Si Si O O Si O O O Si Si Si Si O O O O Si O O O Si O O O O O O O O Si O O O O O O O O O Si O Si O Si O Si O O O Hf O O Hf O Hf Hf Hf O O Hf Hf O Hf O O O Hf O Hf O O O O O Hf Hf O O Hf O Hf O O O O O O Hf Hf O O Hf O O O O O Hf O Hf O O O Hf O Hf O O O Hf Hf O O Hf O O O O W O O O W O O O O O O O O Rb O W O O W W O O O O W O Rb", "tags": "011110101110101011011100011100110011010010000101001111111101111000100001212211212121211222211211112122212211112111122122121122222212211212112121111111111111111111111111111", "positions_angstrom": [[6.169, 8.598, 8.775], [0.765, 0.057, 11.809], [9.674, 3.209, 9.915], [9.914, 9.997, 11.146], [8.765, 3.418, 13.876], [3.147, 6.063, 7.016], [4.606, 3.281, 11.086], [7.966, 6.501, 6.273], [5.587, 8.319, 10.314], [8.337, 7.758, 12.464], [10.268, 3.197, 14.338], [3.481, 0.656, 8.436], [8.091, 4.678, 14.786], [1.668, 5.991, 7.706], [5.907, 9.947, 12.633], [1.436, 3.488, 6.407], [2.34, 9.448, 13.481], [2.013, 0.407, 12.79], [7.749, 8.847, 8.967], [1.86, 4.4, 14.656], [5.349, 0.924, 10.423], [1.666, 7.502, 11.715], [9.06, 3.06, 6.753], [9.16, 4.525, 7.397], [2.323, 1.757, 8.624], [9.997, 4.007, 11.276], [3.022, 3.659, 11.168], [1.557, 6.225, 10.711], [2.502, 4.258, 5.394], [5.231, 5.897, 5.616], [8.896, 7.909, 9.625], [8.723, 3.987, 12.323], [0.892, 1.212, 9.145], [1.892, 6.64, 9.186], [5.577, 8.479, 11.936], [1.344, 3.143, 13.606], [6.396, 6.218, 6.76], [2.623, 7.94, 12.946], [6.425, 4.864, 7.697], [9.197, 1.808, 7.786], [9.017, 6.955, 13.66], [5.918, 7.503, 7.616], [6.14, 3.351, 7.12], [2.119, 2.193, 7.071], [5.834, 2.175, 8.19], [2.579, 2.902, 9.77], [3.899, 4.96, 6.044], [4.177, 7.89, 12.484], [10.445, 3.09, 5.812], [4.702, 3.563, 6.371], [2.456, 6.922, 14.19], [3.351, 0.856, 11.96], [0.129, 5.473, 10.902], [0.682, 3.24, 12.036], [6.719, 7.615, 12.698], [4.708, 1.741, 11.641], [2.862, 3.32, 12.759], [9.164, 0.704, 10.344], [7.493, 2.953, 6.238], [2.79, 5.248, 11.074], [8.455, 7.134, 10.976], [10.169, 8.838, 10.021], [1.607, 1.503, 13.897], [9.209, 6.753, 8.604], [0.376, 6.528, 6.786], [5.028, 0.92, 8.854], [8.908, 9.311, 12.266], [9.854, 1.72, 9.269], [5.696, 10.062, 8.354], [9.309, 6.097, 7.156], [1.32, 4.409, 7.767], [1.762, 5.88, 15.261], [7.418, 10.072, 23.788], [7.393, 9.136, 20.175], [2.164, 2.336, 25.554], [5.669, 3.708, 24.078], [3.697, 0.842, 20.216], [0.348, 8.581, 19.868], [3.92, 6.291, 25.181], [2.206, 8.608, 21.924], [2.168, 3.706, 24.081], [3.12, 2.23, 18.405], [9.168, 8.958, 24.081], [5.687, 3.628, 21.896], [5.671, 5.146, 25.605], [7.447, 2.318, 21.488], [0.463, 7.4, 21.475], [7.417, 7.546, 23.597], [0.42, 6.293, 25.181], [0.415, 7.545, 23.597], [9.168, 7.587, 25.554], [5.678, 8.743, 21.97], [5.604, 10.15, 20.468], [5.67, 10.396, 25.604], [0.339, 2.266, 21.4], [9.979, 3.497, 19.772], [7.215, 6.263, 19.64], [9.13, 3.41, 22.058], [2.165, 7.586, 25.556], [1.425, 2.342, 19.53], [2.167, 8.957, 24.082], [7.42, 6.292, 25.18], [3.913, 7.545, 23.598], [0.807, 0.335, 20.87], [0.418, 1.043, 25.179], [0.418, 10.07, 23.791], [2.198, 9.734, 19.688], [5.628, 6.266, 21.598], [8.947, 1.027, 21.232], [8.724, 2.948, 17.646], [0.414, 2.294, 23.595], [2.047, 6.305, 20.786], [7.398, 3.636, 19.838], [8.96, 5.212, 19.3], [7.404, 7.464, 21.377], [9.168, 10.396, 25.604], [3.912, 2.294, 23.595], [5.652, 4.922, 20.053], [0.42, 4.822, 23.791], [2.169, 10.395, 25.605], [2.164, 3.123, 21.957], [5.666, 2.337, 25.55], [8.836, 5.663, 17.238], [3.861, 7.356, 21.346], [2.171, 5.144, 25.606], [3.919, 1.043, 25.179], [9.165, 2.337, 25.55], [3.918, 4.821, 23.791], [5.666, 7.587, 25.553], [9.168, 3.708, 24.079], [4.335, 3.311, 19.797], [7.419, 1.044, 25.177], [3.918, 10.07, 23.791], [5.724, 1.035, 21.881], [2.336, 7.892, 18.535], [5.668, 8.958, 24.08], [4.038, 2.336, 21.525], [7.414, 2.297, 23.594], [4.098, 6.131, 19.523], [9.366, 9.911, 20.112], [9.169, 5.146, 25.604], [9.197, 8.691, 21.921], [7.419, 4.823, 23.789], [9.293, 6.265, 21.023], [2.268, 6.043, 18.642], [8.751, 9.176, 17.955], [6.782, 1.291, 19.604], [0.469, 5.792, 18.779], [6.568, 0.646, 13.944], [5.718, 1.977, 12.859], [2.45, 6.225, 16.662], [7.838, 2.088, 14.134], [7.436, 0.911, 17.027], [2.719, 4.316, 18.226], [0.184, 6.339, 15.474], [6.212, 4.136, 17.811], [1.189, 2.545, 17.011], [3.417, 9.106, 16.217], [5.99, 9.152, 17.434], [10.44, 2.389, 18.241], [5.356, 0.669, 15.13], [4.085, 8.868, 20.035], [8.855, 6.232, 15.528], [6.772, 2.47, 18.118], [10.02, 0.706, 18.531], [7.71, 9.94, 14.832], [2.469, 0.309, 18.074], [7.826, 7.639, 15.906], [7.522, 9.594, 16.768], [5.102, 1.859, 17.663], [5.124, 4.86, 13.645]]}, "structure_after_r2SCAN": {"cell_angstrom": [10.5, 10.5, 31.0], "elements": "Si O O Si Si O O O O Si O O O Si O Si O Si O O O O Si O Si Si Si Si O O Si O O O Si Si Si Si O O O O Si O O O Si O O O O O O O O Si O O O O O O O O O Si O Si O Si O Si O O O Hf O O Hf O Hf Hf Hf O O Hf Hf O Hf O O O Hf O Hf O O O O O Hf Hf O O Hf O Hf O O O O O O Hf Hf O O Hf O O O O O Hf O Hf O O O Hf O Hf O O O Hf Hf O O Hf O O O O W O O O W O O O O O O O O Rb O W O O W W O O O O W O Rb", "tags": "011110101110101011011100011100110011010010000101001111111101111000100001212211212121211222211211112122212211112111122122121122222212211212112121111111111111111111111111111", "positions_angstrom": [[6.169, 8.598, 8.775], [0.866, -0.01, 11.76], [9.696, 3.215, 9.89], [9.986, 9.981, 11.122], [8.879, 3.339, 13.857], [3.147, 6.063, 7.016], [4.688, 3.236, 11.034], [7.966, 6.501, 6.273], [5.633, 8.272, 10.307], [8.442, 7.735, 12.459], [10.373, 3.057, 14.287], [3.481, 0.656, 8.436], [8.282, 4.62, 14.775], [1.668, 5.991, 7.706], [6.014, 9.908, 12.584], [1.436, 3.488, 6.407], [2.414, 9.356, 13.482], [2.105, 0.302, 12.765], [7.749, 8.847, 8.967], [1.942, 4.273, 14.543], [5.402, 0.903, 10.409], [1.738, 7.475, 11.696], [9.06, 3.06, 6.753], [9.16, 4.525, 7.397], [2.323, 1.757, 8.624], [10.068, 3.97, 11.264], [3.109, 3.63, 11.121], [1.611, 6.191, 10.71], [2.502, 4.258, 5.394], [5.231, 5.897, 5.616], [8.913, 7.923, 9.611], [8.807, 3.922, 12.316], [0.892, 1.212, 9.145], [1.892, 6.64, 9.186], [5.679, 8.438, 11.923], [1.437, 3.029, 13.535], [6.396, 6.218, 6.76], [2.728, 7.871, 12.91], [6.425, 4.864, 7.697], [9.197, 1.808, 7.786], [9.173, 6.911, 13.612], [5.918, 7.503, 7.616], [6.14, 3.351, 7.12], [2.119, 2.193, 7.071], [5.834, 2.175, 8.19], [2.624, 2.91, 9.729], [3.899, 4.96, 6.044], [4.28, 7.861, 12.458], [10.445, 3.09, 5.812], [4.702, 3.563, 6.371], [2.664, 6.778, 14.087], [3.438, 0.75, 11.933], [0.188, 5.444, 10.918], [0.766, 3.18, 11.978], [6.823, 7.585, 12.704], [4.757, 1.702, 11.641], [2.96, 3.2, 12.681], [9.206, 0.71, 10.376], [7.493, 2.953, 6.238], [2.853, 5.215, 11.053], [8.519, 7.129, 10.962], [10.197, 8.851, 9.962], [1.7, 1.409, 13.85], [9.209, 6.753, 8.604], [0.376, 6.528, 6.786], [5.028, 0.92, 8.854], [9.008, 9.287, 12.255], [9.854, 1.72, 9.269], [5.696, 10.062, 8.354], [9.309, 6.097, 7.156], [1.32, 4.409, 7.767], [1.991, 5.737, 15.166], [8.148, 9.562, 23.605], [8.178, 8.667, 19.985], [2.895, 1.826, 25.371], [6.399, 3.198, 23.896], [4.409, 0.412, 19.973], [1.055, 8.162, 19.661], [4.65, 5.781, 24.998], [2.922, 8.12, 21.729], [2.898, 3.196, 23.898], [3.835, 1.809, 18.211], [9.898, 8.448, 23.898], [6.415, 3.133, 21.728], [6.401, 4.636, 25.422], [8.179, 1.846, 21.317], [1.148, 6.966, 21.284], [8.147, 7.036, 23.414], [1.15, 5.783, 24.998], [1.146, 7.035, 23.414], [9.898, 7.077, 25.371], [6.403, 8.274, 21.738], [6.375, 9.671, 20.163], [6.4, 9.886, 25.421], [1.07, 1.836, 21.233], [10.731, 3.088, 19.672], [7.898, 5.819, 19.511], [9.844, 2.947, 21.882], [2.895, 7.076, 25.373], [2.173, 1.971, 19.349], [2.898, 8.447, 23.9], [8.15, 5.782, 24.998], [4.643, 7.035, 23.415], [1.545, -0.086, 20.644], [1.148, 0.533, 24.996], [1.148, 9.56, 23.608], [2.936, 9.304, 19.479], [6.339, 5.801, 21.478], [9.696, 0.56, 21.131], [9.546, 2.861, 17.535], [1.144, 1.784, 23.412], [2.68, 5.829, 20.54], [8.099, 3.211, 19.694], [9.621, 4.753, 19.094], [8.135, 7.003, 21.205], [9.898, 9.886, 25.422], [4.642, 1.784, 23.412], [6.322, 4.499, 19.928], [1.15, 4.312, 23.609], [2.899, 9.885, 25.422], [2.902, 2.641, 21.79], [6.396, 1.828, 25.367], [9.251, 5.543, 17.135], [4.603, 6.93, 21.169], [2.901, 4.634, 25.423], [4.649, 0.534, 24.996], [9.896, 1.828, 25.367], [4.649, 4.311, 23.608], [6.396, 7.077, 25.37], [9.899, 3.198, 23.896], [5.011, 2.901, 19.649], [8.149, 0.534, 24.994], [4.648, 9.56, 23.608], [6.46, 0.544, 21.602], [3.081, 7.456, 18.347], [6.398, 8.448, 23.897], [4.774, 1.848, 21.335], [8.144, 1.787, 23.411], [4.789, 5.718, 19.411], [10.111, 9.521, 19.941], [9.9, 4.636, 25.422], [9.94, 8.234, 21.741], [8.149, 4.313, 23.606], [10.007, 5.81, 20.823], [2.912, 5.621, 18.5], [9.406, 8.993, 17.649], [7.612, 0.874, 19.386], [1.106, 5.312, 18.542], [6.678, 0.58, 13.915], [5.769, 1.914, 12.863], [2.868, 5.888, 16.472], [7.918, 2.038, 14.124], [8.211, 0.793, 16.76], [3.496, 3.983, 17.982], [0.449, 6.313, 15.358], [6.956, 3.829, 17.698], [1.981, 2.142, 16.854], [4.141, 8.589, 16.065], [6.635, 9.25, 17.688], [11.197, 2.082, 18.078], [5.489, 0.568, 15.125], [4.806, 8.435, 19.85], [9.128, 6.142, 15.469], [7.513, 2.155, 17.98], [10.676, 0.429, 18.38], [7.804, 9.808, 14.719], [3.196, -0.12, 17.859], [8.038, 7.527, 15.896], [8.036, 9.436, 16.67], [5.857, 1.545, 17.562], [5.281, 4.767, 13.595]]}, "run_times": ["melt and quench of 2 cells with the learned potential PET-MAD, 64 runs (171 atoms): 2,789 to 5,677 s each on 4 vCPUs (AMD EPYC, Intel Xeon).", "r²SCAN relaxation, 128 runs (171 atoms): 146 to 1,477 s each on 16 vCPUs (AMD EPYC, Intel Xeon).", "HSE06 single point, 4 runs (171 atoms): 483 to 1,180 s each on 16 vCPUs (AMD EPYC, Intel Xeon)."]}